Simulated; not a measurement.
{"formula": "KPb2P5O15", "space_group": "Pc", "property": "elastic stiffness", "method": {"name": "r²SCAN, from the stresses under small strains with the atoms relaxed, at 0 K", "program": "dft", "known_error": "In our tests of r²SCAN on semiconductors and insulators without moments, the bulk modulus was typically 6% from the measured one (167 crystals), and the shear modulus 4%, mostly too high (57)."}, "notes": ["The values leave out spin–orbit coupling.", "The remaining notes are on the crystal's structure and ground state.", "The gap in r²SCAN is typically 20 to 30% too narrow, by our tests.", "With spin–orbit coupling a gap in r²SCAN is usually too narrow, so it needn't be nearer the real one than the gap without."], "caution": "Some of these results are doubtful; see the notes after them.", "structure": {"cell": {"a": 8.519, "b": 7.152, "c": 13.515, "beta": 128.43}, "sites": [["K", "2a", 0.0022, 0.1399, 0.0012], ["Pb", "2a", 0.1754, 0.329, 0.361], ["Pb", "2a", 0.5906, 0.3543, 0.281], ["P", "2a", 0.0934, 0.406, 0.5957], ["P", "2a", 0.3872, 0.1459, 0.9818], ["P", "2a", 0.4222, 0.1563, 0.7801], ["P", "2a", 0.7578, 0.3585, 0.6105], ["P", "2a", 0.8073, 0.0363, 0.189], ["O", "2a", 0.1965, 0.4365, 0.1887], ["O", "2a", 0.2428, 0.2344, 0.6396], ["O", "2a", 0.2693, 0.0217, 0.4654], ["O", "2a", 0.3279, 0.214, 0.8501], ["O", "2a", 0.3745, 0.31, 0.0454], ["O", "2a", 0.4227, 0.0506, 0.2692], ["O", "2a", 0.5637, 0.3464, 0.4803], ["O", "2a", 0.6045, 0.27, 0.8331], ["O", "2a", 0.6149, 0.0889, 0.0503], ["O", "2a", 0.7857, 0.1843, 0.695], ["O", "2a", 0.8016, 0.1138, 0.2895], ["O", "2a", 0.8111, 0.4721, 0.1893], ["O", "2a", 0.9301, 0.3077, 0.5997], ["O", "2a", 0.9828, 0.0863, 0.1949], ["O", "2a", 0.9981, 0.4475, 0.461]], "relaxed_in": "r²SCAN", "starting_structure": "a measured one from the Crystallography Open Database"}, "values": {"bulk_modulus_GPa": null, "shear_modulus_GPa": null, "young_modulus_GPa": null, "poisson_ratio": null, "elastically_stable": null, "elastic_constants_GPa": null, "density_g_per_cm3": 4.37}, "ground_state": {"method": "r²SCAN", "program": "dft", "energy_above_hull_meV_per_atom": 10, "magnetic_order": "none"}, "notes_on_the_results": {"notes": ["A strain of about 1% moves atoms by up to 0.30 Å, too far for the stresses to be taken as linear in it, so there are no reliable elastic constants. The crystal is very soft along that motion, or unstable. Atoms of the site O7, counting that element's sites in the structure's order, move furthest, one of them roughly along [10−1], under the strain ε₂ = +1%, ε₄ = −1.5% (x along a and y in the plane of a and b).", "A linear fit to the stresses all the same gives, in GPa, C₁₁ = 69.3, C₁₂ = 28.1, C₁₃ = 30.8, C₂₂ = 56.5, C₂₃ = 19.0, C₃₃ = 54.3, C₄₄ = 21.8, C₅₅ = 25.0, C₆₆ = 14.3, C₁₅ = 0.3, C₂₅ = 0.0, C₃₅ = 2.4, C₄₆ = 0.7 (atoms relaxed under strains of about 1%, x along a and y in the plane of a and b). Hill's mean of those gives a bulk modulus of 36.6 GPa and a shear modulus of 18.5 GPa. These numbers may be far off, and don't count as results.", "The remaining notes are on the crystal's structure and ground state.", "The ground state's band edges weren't searched for again with spin–orbit coupling, so its gap with that may be too wide."]}, "run_times": {"this_property": ["r²SCAN relaxation in a fixed cell for the elastic constants, 8 runs (46 atoms, 36 k-points): from 68 s (10 steps) to 5.8 min (22 steps) on 16 vCPUs, summing to 22 min."]}}